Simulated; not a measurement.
{"material": "amorphous Y₀.₆Ho₀.₄O₁.₅ on 4H-SiC", "family": "amorphous insulators on GaN and silicon carbide", "design": {"channel": "4H-SiC", "host": "Y", "guest": "Ho", "share": 0.4, "nitrogen": 0}, "what": "one cell of amorphous Y₀.₆Ho₀.₄O₁.₅", "formula": "Ho16Y24O60", "method": "Quenched from the melt with the learned potential PET-MAD, which also gave the vibrations, and relaxed with its cell in r²SCAN (our DFT code). The gap with vibrations is from one snapshot, so its difference from the gap at rest is noisy. A gap is at Γ. It passes over one filled level for every 20 anions, and up to as many empty ones that are spread over fewer than ten atoms. The optical permittivity is from r²SCAN in VASP.", "check_against_measurements": {"summary": "Barriers for holes were compared with 18 photoemission values from three groups, mostly of simple oxides on GaN. A change of insulator within one group's values was 0.63 eV off, against 1.03 eV for predicting no change, but among the metal oxides alone it was hardly better than predicting no change. Barriers for electrons failed the same check (1.6 eV off, no better than no change), and oxynitrides, the interface's own dipole and the other properties are unchecked.", "properties": {"barrier for holes": {"bar": "missed, with an error in a change of 0.63 eV, where 0.5 was allowed and predicting no change gives 1.03", "least_change_taken_as_resolved": "0.65 eV"}}, "failed": {"barrier for electrons": "an error in a change of 1.63 eV, against a bar of 0.50 and 1.60 for predicting no change"}}, "known_limit": "Against 12 measured cases on GaN and SiC, ten of this method's conduction edges were within about 0.8 eV, as often high as low. MgO's was about 3 eV too low, and that of an oxide of Al and Ti 1.5 eV too high. So a change in the barrier for electrons between insulators was no better than predicting none. Where our DFT code holds a lanthanide's 4f shell in the core, it uses pslibrary's PAW files with an added f projector. That projector was set by agreement with VASP, so a repeat in VASP isn't wholly independent.", "caveats": ["The learned potential treated Ho as Y. DFT has Ho with its 4f shell in the core, so the edges leave out any 4f levels.", "By our own rule, a cell is partly crystallised if its cations' strongest Bragg peak is over half a perfect crystal's. Glassy ones have 0.15 to 0.4 of it, and some lie between.", "The hybrid's gaps of these glasses can miss those of real films by about 2 eV either way. Silica's is 9.9 eV against a measured 8.9 (Afanas'ev and Stesmans, 2000), and MgO's barriers on GaN are 2.3 eV for holes and 0.1 for electrons, against a measured 1.2 and 2.8 (Supardan and colleagues, 2019)."], "quench_ps": 13.8, "partly_crystallised": false, "density_g_cm3": 6.449, "optical_permittivity_zz": 3.887, "gap_ev": {"r2scan": 4.261, "hse06": 5.224, "dielectric_dependent_pbe0": 6.022, "dielectric_dependent_pbe0_with_vibrations": 5.835}, "cations": {"Ho": {"anions_around": 6.312, "median_bond_angstrom": 2.272}, "Y": {"anions_around": 6.083, "median_bond_angstrom": 2.275}}, "largest_force_left_ev_angstrom": 0.037, "structure_from_learned_potential": {"lattice_angstrom": [[11.43, 0.0, 0.0], [0.0, 11.43, 0.0], [0.0, 0.0, 11.43]], "sites_fractional": [["Ho", 0.7073, 0.2345, 0.141], ["O", 0.718, 0.6436, 0.0226], ["O", 0.7141, 0.9273, 0.4348], ["Y", 0.9335, 0.0219, 0.4105], ["Ho", 0.1668, 0.2662, 0.472], ["Y", 0.0112, 0.7285, 0.2085], ["Y", 0.4529, 0.3678, 0.9801], ["Y", 0.1469, 0.0342, 0.6812], ["O", 0.4452, 0.7596, 0.1061], ["O", 0.2742, 0.2408, 0.3125], ["O", 0.2704, 0.2978, 0.6353], ["Y", 0.0748, 0.8911, 0.9768], ["O", 0.9978, 0.1994, 0.4681], ["Y", 0.6986, 0.0803, 0.8769], ["O", 0.5169, 0.8515, 0.5596], ["Y", 0.2894, 0.1147, 0.9288], ["Y", 0.4346, 0.8875, 0.7572], ["O", 0.3882, 0.6989, 0.7906], ["Ho", 0.5682, 0.6038, 0.8098], ["Y", 0.2097, 0.922, 0.4321], ["O", 0.2437, 0.0874, 0.5235], ["O", 0.8006, 0.7313, 0.5825], ["Y", 0.9611, 0.2149, 0.9439], ["O", 0.4282, 0.4532, 0.4295], ["Y", 0.5918, 0.6406, 0.1642], ["Ho", 0.4772, 0.9444, 0.0859], ["O", 0.2648, 0.5714, 0.5873], ["O", 0.1559, 0.7344, 0.3563], ["Y", 0.1645, 0.1415, 0.1857], ["Ho", 0.9046, 0.2471, 0.6289], ["Ho", 0.7648, 0.7979, 0.9175], ["O", 0.2834, 0.8309, 0.6049], ["Y", 0.6222, 0.4359, 0.4455], ["O", 0.8017, 0.0959, 0.5671], ["Ho", 0.532, 0.8951, 0.3667], ["Ho", 0.3221, 0.43, 0.2799], ["O", 0.2775, 0.5545, 0.1382], ["Ho", 0.4239, 0.137, 0.6042], ["O", 0.8189, 0.9347, 0.7841], ["O", 0.6581, 0.8056, 0.2362], ["Ho", 0.7763, 0.9527, 0.1694], ["O", 0.3515, 0.923, 0.2888], ["O", 0.8168, 0.1131, 0.2793], ["O", 0.1058, 0.8661, 0.7921], ["O", 0.0975, 0.0177, 0.3055], ["Y", 0.1426, 0.3784, 0.762], ["Y", 0.8639, 0.554, 0.6671], ["O", 0.0383, 0.9344, 0.5527], ["O", 0.0598, 0.1914, 0.7601], ["O", 0.9957, 0.5541, 0.1115], ["O", 0.6532, 0.9375, 0.0027], ["O", 0.0661, 0.3013, 0.1337], ["Y", 0.8517, 0.5198, 0.9682], ["O", 0.8183, 0.3815, 0.1091], ["O", 0.9394, 0.6007, 0.3495], ["Y", 0.1443, 0.4541, 0.0293], ["Ho", 0.4226, 0.6882, 0.5351], ["O", 0.4877, 0.5571, 0.9892], ["O", 0.6814, 0.5707, 0.3261], ["O", 0.4982, 0.0829, 0.4373], ["O", 0.3516, 0.1076, 0.1086], ["O", 0.5505, 0.5659, 0.6113], ["O", 0.7364, 0.4932, 0.8075], ["O", 0.1702, 0.7746, 0.0872], ["O", 0.1118, 0.0787, 0.9976], ["O", 0.5906, 0.0537, 0.2125], ["Y", 0.9449, 0.8215, 0.6846], ["O", 0.5683, 0.0443, 0.7225], ["Ho", 0.4507, 0.1771, 0.2673], ["Ho", 0.6847, 0.1311, 0.4233], ["O", 0.0335, 0.6622, 0.6289], ["Ho", 0.6872, 0.9109, 0.629], ["O", 0.5962, 0.2351, 0.956], ["Ho", 0.7798, 0.7289, 0.3873], ["O", 0.3621, 0.9231, 0.9351], ["O", 0.8991, 0.8522, 0.2984], ["O", 0.6363, 0.2853, 0.3235], ["Y", 0.1999, 0.6946, 0.7223], ["O", 0.8204, 0.1156, 0.032], ["O", 0.4503, 0.7057, 0.3519], ["Y", 0.3348, 0.6716, 0.9751], ["O", 0.9117, 0.8446, 0.0556], ["O", 0.0203, 0.4191, 0.621], ["O", 0.1333, 0.4305, 0.3592], ["O", 0.4899, 0.4158, 0.795], ["Y", 0.0981, 0.5833, 0.4695], ["O", 0.8106, 0.226, 0.8046], ["O", 0.0025, 0.3986, 0.9008], ["Ho", 0.9527, 0.4257, 0.2454], ["O", 0.6139, 0.7914, 0.7886], ["O", 0.2666, 0.3118, 0.9352], ["Y", 0.4044, 0.4301, 0.6224], ["O", 0.8916, 0.6752, 0.8275], ["O", 0.7694, 0.3907, 0.5847], ["O", 0.5403, 0.2901, 0.5878], ["Y", 0.6559, 0.332, 0.743], ["O", 0.1989, 0.5572, 0.8697], ["O", 0.4571, 0.3466, 0.1712], ["Y", 0.3048, 0.7424, 0.2354], ["O", 0.3219, 0.0597, 0.7504]]}, "structure_after_r2scan": {"lattice_angstrom": [[11.604, 0.305, -0.189], [0.305, 11.257, 0.005], [-0.189, 0.005, 11.311]], "sites_fractional": [["Ho", 0.718, 0.2335, 0.1455], ["O", 0.7041, 0.636, 0.0103], ["O", 0.6983, 0.9208, 0.444], ["Y", 0.9377, 0.0334, 0.4049], ["Ho", 0.1675, 0.2681, 0.4716], ["Y", 0.0094, 0.7313, 0.2113], ["Y", 0.4525, 0.36, 0.9788], ["Y", 0.1571, 0.0218, 0.6793], ["O", 0.4423, 0.7612, 0.11], ["O", 0.281, 0.2421, 0.3178], ["O", 0.281, 0.3007, 0.6297], ["Y", 0.0475, 0.8999, 0.9782], ["O", 0.9968, 0.2163, 0.4505], ["Y", 0.7035, 0.0824, 0.8787], ["O", 0.5042, 0.8512, 0.5611], ["Y", 0.2778, 0.1105, 0.926], ["Y", 0.4336, 0.8853, 0.7576], ["O", 0.3907, 0.6953, 0.7915], ["Ho", 0.5708, 0.597, 0.8226], ["Y", 0.2088, 0.9218, 0.431], ["O", 0.2419, 0.0875, 0.5219], ["O", 0.8006, 0.7294, 0.5832], ["Y", 0.9562, 0.2252, 0.9626], ["O", 0.4286, 0.4678, 0.429], ["Y", 0.5896, 0.6358, 0.1627], ["Ho", 0.4811, 0.9437, 0.0818], ["O", 0.266, 0.5764, 0.5864], ["O", 0.1591, 0.7326, 0.3578], ["Y", 0.1802, 0.1331, 0.1902], ["Ho", 0.9151, 0.249, 0.6225], ["Ho", 0.7605, 0.7936, 0.9179], ["O", 0.2771, 0.8398, 0.6153], ["Y", 0.6212, 0.4372, 0.4435], ["O", 0.8175, 0.1036, 0.5555], ["Ho", 0.5235, 0.8961, 0.3664], ["Ho", 0.3159, 0.4359, 0.2838], ["O", 0.2711, 0.5644, 0.1396], ["Ho", 0.4239, 0.1386, 0.6025], ["O", 0.8114, 0.9286, 0.7865], ["O", 0.6554, 0.8008, 0.2353], ["Ho", 0.7663, 0.9467, 0.1731], ["O", 0.3392, 0.9337, 0.2868], ["O", 0.8014, 0.1066, 0.2816], ["O", 0.0976, 0.8678, 0.7968], ["O", 0.0941, 0.0171, 0.2999], ["Y", 0.1488, 0.3715, 0.761], ["Y", 0.8689, 0.5565, 0.6703], ["O", 0.0401, 0.9356, 0.5501], ["O", 0.0729, 0.1896, 0.7497], ["O", 0.9961, 0.5541, 0.1131], ["O", 0.6503, 0.9387, 0.0001], ["O", 0.0811, 0.3027, 0.135], ["Y", 0.8562, 0.5207, 0.9664], ["O", 0.8404, 0.3627, 0.0996], ["O", 0.94, 0.6027, 0.3491], ["Y", 0.1479, 0.4583, 0.0276], ["Ho", 0.4194, 0.6857, 0.535], ["O", 0.4842, 0.5518, 0.9938], ["O", 0.6857, 0.5666, 0.3252], ["O", 0.4925, 0.085, 0.4357], ["O", 0.3594, 0.1114, 0.1012], ["O", 0.5512, 0.5635, 0.6159], ["O", 0.7423, 0.4926, 0.805], ["O", 0.1576, 0.789, 0.0878], ["O", 0.1074, 0.0811, 0.0023], ["O", 0.5849, 0.0419, 0.2196], ["Y", 0.9427, 0.8307, 0.6791], ["O", 0.5714, 0.0447, 0.7199], ["Ho", 0.4562, 0.1838, 0.2623], ["Ho", 0.6769, 0.1245, 0.4294], ["O", 0.0334, 0.6646, 0.6347], ["Ho", 0.6745, 0.8926, 0.6345], ["O", 0.6046, 0.2309, 0.9791], ["Ho", 0.7789, 0.7283, 0.3856], ["O", 0.3613, 0.9181, 0.9339], ["O", 0.892, 0.8542, 0.3055], ["O", 0.629, 0.2822, 0.3188], ["Y", 0.2005, 0.6968, 0.7246], ["O", 0.8279, 0.1053, 0.0363], ["O", 0.447, 0.7133, 0.354], ["Y", 0.3342, 0.6757, 0.9748], ["O", 0.8982, 0.8344, 0.0618], ["O", 0.0276, 0.4188, 0.6123], ["O", 0.1346, 0.4332, 0.3572], ["O", 0.5018, 0.4094, 0.7967], ["Y", 0.0968, 0.5848, 0.4732], ["O", 0.8175, 0.2236, 0.805], ["O", 0.0069, 0.4028, 0.8961], ["Ho", 0.9662, 0.4237, 0.2468], ["O", 0.6125, 0.7834, 0.7875], ["O", 0.2677, 0.3107, 0.9277], ["Y", 0.4096, 0.4309, 0.6231], ["O", 0.8917, 0.6727, 0.8328], ["O", 0.7752, 0.3931, 0.5813], ["O", 0.5466, 0.2867, 0.58], ["Y", 0.6683, 0.3347, 0.7309], ["O", 0.2044, 0.5593, 0.8708], ["O", 0.4413, 0.3552, 0.1704], ["Y", 0.2993, 0.7504, 0.2317], ["O", 0.3287, 0.0629, 0.7494]]}, "run_times": ["r²SCAN and HSE06 on the channel's crystal in our DFT code (8 atoms): 8 s on 16 vCPUs (Intel Xeon).", "melt, quench and vibrations of the glass with PET-MAD, 6 runs (100 atoms): 1,568 to 2,231 s each on 4 vCPUs (AMD EPYC).", "r²SCAN relaxation of the glass in our DFT code, 6 runs (100 atoms): 233 to 641 s each on 16 vCPUs (Intel Xeon).", "levels of the glass in our DFT code, once with HSE06 and twice with dielectric-dependent PBE0, 6 runs (100 atoms): 333 to 576 s each on 16 vCPUs (Intel Xeon).", "melt and quench of the insulator on the channel with PET-MAD, 10 runs (275 atoms): 631 to 1,515 s each on 16 vCPUs (AMD EPYC, Intel Xeon).", "r²SCAN relaxation of the stack in our DFT code, 10 runs (371 atoms): 283 to 717 s each on 16 vCPUs (Intel Xeon)."]}